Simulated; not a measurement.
{"formula": "PdAgAuIn", "space_group": "F-43m", "property": "relaxed structure and formation energy", "method": {"name": "r²SCAN", "program": "dft", "known_error": "On alloys and other crystals with few anions or none in our tests, it missed measured formation enthalpies by 0.05 eV per atom and volumes by 1.5% on average. Its competing phases and elements may have used any of our builds. Put on one zero, their energies agreed within 0.13 meV per atom in nine of ten, but about one magnetic run in fifty ended in another state."}, "notes": ["A learned potential took the relaxation's first steps, and DFT finished it. No distortion of lower symmetry was looked for, except any that an order of spins or orbitals brings, so the crystal may be unstable against one.", "The values with spin–orbit coupling rest on a further run, with no atom moved. All the others leave it out.", "The hull is built from a list of measured and predicted phases of these elements, in the same method. Most of those were relaxed by a learned potential and then loosely by DFT, which in a few left the potential's cell as it was.", "In our tests the cohesive energies of 22 transition metals missed by 0.4 eV per atom on average, and a compound carries its elements' errors in proportion.", "The states at the Fermi level are averaged over about 0.1 eV.", "The formation energy is relative to fcc Pd (ferromagnetic in r²SCAN, unlike the real metal; the moments lower that metal by about 10 meV per Pd atom), fcc Ag, fcc Au and tetragonal In.", "Our list of phases has no other structure of this formula, so none was compared."], "structure": {"cell": {"a": 6.536}, "sites": [["Pd", "4a", 0, 0, 0], ["Ag", "4c", 0.25, 0.25, 0.25], ["Au", "4b", 0.5, 0.5, 0.5], ["In", "4d", 0.75, 0.75, 0.75]], "relaxed_in": "r²SCAN", "before_relaxation": {"source": "a calculated one from the Open Quantum Materials Database", "space_group": "F-43m", "cell": {"a": 6.594}, "sites": [["Pd", "4a", 0, 0, 0], ["Ag", "4c", 0.25, 0.25, 0.25], ["Au", "4b", 0.5, 0.5, 0.5], ["In", "4d", 0.75, 0.75, 0.75]]}}, "values": {"formation_energy_eV_per_atom": -0.284, "energy_above_hull_meV_per_atom": 41, "cohesive_energy_eV_per_atom": 3.48, "band_gap_eV": 0.0, "states_at_fermi_level_per_eV_per_atom": 0.31, "unenhanced_sommerfeld_coefficient_mJ_per_K2_per_mol_of_atoms": 0.72, "density_g_per_cm3": 12.52, "volume_Å3_per_atom": 17.45, "magnetic_order": "none", "formation_energy_with_spin_orbit_eV_per_atom": -0.285, "band_gap_with_spin_orbit_eV": 0.0, "states_at_fermi_level_with_spin_orbit_per_eV_per_atom": 0.31, "dimensions_of_bonding": 3, "is_polar": false, "nearest_neighbours_Å": {"Ag–Au": 2.83, "Pd–Ag": 2.83, "Pd–In": 2.83}, "neighbours": {"Pd": "4 Ag at 2.83 Å, 4 In at 2.83 Å and 6 Au at 3.27 Å", "Ag": "4 Au at 2.83 Å, 4 Pd at 2.83 Å and 6 In at 3.27 Å", "Au": "4 Ag at 2.83 Å, 4 In at 2.83 Å and 6 Pd at 3.27 Å", "In": "4 Pd at 2.83 Å, 4 Au at 2.83 Å and 6 Ag at 3.27 Å"}, "lowest_mixture_of_other_formulas": [{"formula": "AgAu", "space_group": "P4/mmm", "share_of_atoms": 0.5, "formation_energy_eV_per_atom": -0.079, "structure_is_by_analogy": true}, {"formula": "Pd13In9", "space_group": "P-3m1", "share_of_atoms": 0.262, "formation_energy_eV_per_atom": -0.588, "structure_is_by_analogy": true}, {"formula": "Pd2In3", "space_group": "P-3m1", "share_of_atoms": 0.238, "formation_energy_eV_per_atom": -0.556, "structure_is_from": "the Materials Project"}], "energy_above_that_mixture_meV_per_atom": 41}, "notes_on_the_results": {"notes": ["No lower state came from starting with parallel spins."]}, "run_times": {"relaxation_and_ground_state": ["The learned potential PET-MAD, first guess at the structure, which DFT may not use (4 atoms): 12 s on 4 vCPUs (AMD EPYC).", "r²SCAN single point, 4 runs (4 atoms): from 6 s (8×8×8 k-mesh, light settings) to 10 s (8×8×8 k-mesh, spin-polarised, light settings) on 4 vCPUs (Intel Xeon), summing to 32 s.", "r²SCAN relaxation, 2 runs (4 atoms): 10 s (8×8×8 k-mesh, 6 steps) and 19 s (15×15×15 k-mesh, 4 steps) on 4 vCPUs (Intel Xeon).", "r²SCAN single point with band energies (4 atoms, 9×9×9 k-mesh, bands at 108 k-points): 15 s on 4 vCPUs (Intel Xeon).", "r²SCAN single point with density of states (4 atoms, 2,000 k-points): 18 s on 4 vCPUs (Intel Xeon).", "r²SCAN+SOC single point with density of states (4 atoms, 2,000 k-points): 21 s on 16 vCPUs (Intel Xeon).", "Together these used 13 vCPU-minutes."]}}